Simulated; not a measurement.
{"formula": "NbNiRuIr", "space_group": "Pmmm", "property": "orbital make-up of the electronic states", "method": {"name": "r²SCAN, with Löwdin's projections of the states", "program": "our DFT code", "known_error": "In our tests on 61 crystals, our DFT code and VASP agreed within 0.05 eV on a centre and 1 point on a share nine times in ten, but another choice of orbitals often changes a share by 10 to 60% of itself, and typically moves a centre by 0.1 eV, or by 0.3 for an early metal's d and 0.7 for a metal's p."}, "notes": ["Our DFT code projects the states on free atoms' orbitals, made orthogonal by Löwdin's method, and our own script averages over energy, so counts and shares are approximate.", "A shell's centre is the mean energy of the middle 80% of its filled states, over all its element's atoms, and its marks are the means around their 10% and 90% points. Its count includes its share of the bonds, so a formally empty shell has one too.", "Energies are from the Fermi level, and states are counted down to −12 eV, or −17 for Nb 4d. A shell may have gaps between its marks, so its centre is a mean and needn't be a level. Weight in a distant band can pull a mark far out, and the centre too.", "Densities of states are of both spins, and are converged to about 5%, except beside narrow peaks and in dips. Those at the Fermi level are averaged over about 0.1 eV, so beside a steep edge they take in its tail.", "The rest of the states lies in shells that aren't named, such as most elements' outer s, or in no orbital, as between the atoms. Most metals' empty p shells aren't projected on, so their neighbours' counts and shares take in part of that weight.", "These states are calculated without spin–orbit coupling, which would split Ir 5d."], "values": {"filled_shells": {"Nb 4d": {"electrons_per_atom": 4.2, "centre_eV": -3.48, "lower_mark_eV": -5.8, "upper_mark_eV": -1.0}, "Ni 3d": {"electrons_per_atom": 8.7, "centre_eV": -2.24, "lower_mark_eV": -4.2, "upper_mark_eV": -1.1}, "Ru 4d": {"electrons_per_atom": 7.3, "centre_eV": -2.88, "lower_mark_eV": -5.3, "upper_mark_eV": -0.7}, "Ir 5d": {"electrons_per_atom": 7.9, "centre_eV": -3.58, "lower_mark_eV": -5.5, "upper_mark_eV": -1.1}}, "states_at_the_fermi_level_per_eV_per_atom": 0.57, "mean_states_per_eV_per_atom_in_ranges_from_the_fermi_level": {"−1.5 to 0 eV": 1.01, "−0.3 to 0 eV": 0.52, "0 to 0.3 eV": 0.76, "0 to 1.5 eV": 0.65}, "shares_at_the_fermi_level_percent": {"Ru 4d": 35, "Ir 5d": 26, "Ni 3d": 21, "Nb 4d": 10, "the rest": 8}, "states_at_the_fermi_level_per_eV_per_atom_of_its_element": {"Nb 4d": 0.22, "Ni 3d": 0.49, "Ru 4d": 0.79, "Ir 5d": 0.6}}, "structure": {"cell": {"a": 3.695, "b": 3.826, "c": 3.917}, "sites": [["Nb", "1a", 0, 0, 0], ["Ni", "1g", 0, 0.5, 0.5], ["Ru", "1f", 0.5, 0.5, 0], ["Ir", "1d", 0.5, 0, 0.5]], "relaxed_in": "r²SCAN", "starting_structure": "a calculated one from the Alexandria database"}, "ground_state": {"method": "r²SCAN", "program": "our DFT code", "energy_above_hull_meV_per_atom": 7, "magnetic_order": "none"}, "notes_on_the_results": {"notes": ["Within 1.5 eV of the Fermi level the density of states, per eV and atom and averaged over about 0.1 eV, is highest (1.77) at the lower end of that range. Within 1.5 eV of the Fermi level it is lowest (0.25) at +0.70 eV."]}, "run_times": {"this_property": ["Our DFT code, r²SCAN single point with density of states (4 atoms, 810 k-points, 5,202-point k-mesh for the density of states): 44 s on 4 vCPUs (Intel Xeon)."]}}